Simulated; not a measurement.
{"formula": "MgCo4P2", "space_group": "P4_2/mnm", "property": "relaxed structure and formation energy", "method": {"name": "r²SCAN", "program": "dft", "known_error": "On magnetic metals in our tests, it missed measured formation enthalpies by 0.08 eV per atom and volumes by 2% on average. Its competing phases and elements may have used any of our builds. Put on one zero, their energies agreed within 0.13 meV per atom in nine of ten, but about one magnetic run in fifty ended in another state."}, "notes": ["A learned potential took the relaxation's first steps, and DFT finished it. No distortion of lower symmetry was looked for, except any that an order of spins or orbitals brings, so the crystal may be unstable against one.", "The hull is built from a list of measured and predicted phases of these elements, in the same method. Most of those were relaxed by a learned potential and then loosely by DFT, which in a few left the potential's cell as it was.", "In our tests the cohesive energies of 22 transition metals missed by 0.4 eV per atom on average, and a compound carries its elements' errors in proportion.", "The states at the Fermi level are averaged over about 0.1 eV.", "The formation energy is relative to hcp Mg, ferromagnetic fcc Co (lower in r²SCAN than its usual form) and black P (measured enthalpies usually start from red P or else from white P, which lies higher).", "Our list of phases has no other structure of this formula, so none was compared.", "r²SCAN puts the magnetic metals Cr, Fe and Co too low in energy beside many of their compounds, so one that has been made can seem unstable, most of all where that element is among its competing phases. In our tests, the formation energies of CoSb, Co₂P, Zr₂Co, HfCo₂, FeGe, FeSi and Cr₃Si lay about 0.1 to 0.2 eV per atom above measured ones, but those of Pt's alloys with Cr or Fe (CrPt₃, FePt, FePt₃ and Fe₃Pt) lay about as far below.", "r²SCAN can give a metal moments that are too large, or that the real one lacks, and can choose the wrong order."], "values": {"formation_energy_eV_per_atom": -0.382, "energy_above_hull_meV_per_atom": 94, "cohesive_energy_eV_per_atom": 4.29, "band_gap_eV": 0.0, "states_at_fermi_level_per_eV_per_atom": 0.58, "unenhanced_sommerfeld_coefficient_mJ_per_K2_per_mol_of_atoms": 1.37, "density_g_per_cm3": 6.51, "volume_Å3_per_atom": 11.73, "magnetic_order": "antiferromagnetic", "kind_of_order_is_decided_in_this_method": true, "net_moment_μB_per_formula_unit": 0.0, "dimensions_of_bonding": 3, "is_polar": false, "nearest_neighbours_Å": {"Co–P": 2.21, "Mg–P": 2.6}, "neighbours": {"Mg": "6 P (2 at 2.60 and 4 at 2.85 Å) [MgP₆ octahedron, angles 76 to 104°]", "Co": "3 P (1 at 2.21 and 2 at 2.24 Å) and 6 Co (4 at 2.48, 1 at 2.50 and 1 at 2.52 Å)", "P": "6 Co (2 at 2.21 and 4 at 2.24 Å) and 3 Mg (1 at 2.60 and 2 at 2.85 Å)"}, "shortest_distances_of_other_pairs_Å": {"Mg–Co": 2.92, "Mg–Mg": 3.49}, "lowest_mixture_of_other_formulas": [{"formula": "Mg2Co12P7", "space_group": "P-6", "share_of_atoms": 0.706, "formation_energy_eV_per_atom": -0.528, "structure_is_from": "the Materials Project"}, {"formula": "Co", "share_of_atoms": 0.168}, {"formula": "Mg3P2", "space_group": "Ia-3", "share_of_atoms": 0.126, "formation_energy_eV_per_atom": -0.824, "structure_is_from": "the Materials Project"}], "energy_above_that_mixture_meV_per_atom": 94}, "structure": {"cell": {"a": 6.858, "c": 3.492}, "sites": [["Mg", "2a", 0, 0, 0], ["Co", "8i", 0.1664, 0.5735, 0], ["P", "4f", 0.2682, 0.2682, 0]], "relaxed_in": "r²SCAN", "before_relaxation": {"source": "a calculated one from the Alexandria database", "space_group": "P4_2/mnm", "cell": {"a": 6.951, "c": 3.454}, "sites": [["Mg", "2a", 0, 0, 0], ["Co", "8i", 0.1695, 0.5708, 0], ["P", "4f", 0.265, 0.265, 0]]}}, "notes_on_the_results": {"notes": ["Through its 6 P, Mg shares edges with 2 Mg and 12 Co, and corners with 8 Mg (Mg–P–Mg 142°) and 12 Co. Through its 3 P, Co shares edges with 3 Mg and 1 Co, and corners with 3 Mg and 13 Co (Co–P–Co 68 to 148°)."]}, "run_times": {"relaxation_and_ground_state": ["The learned potential PET-OMat, first guess at the structure, which DFT may not use (14 atoms): 8 s on 4 vCPUs (AMD EPYC).", "r²SCAN single point, 4 runs (14 atoms): from 20 s (256 k-points, light settings) to 39 s (256 k-points, spin-polarised, light settings) on 4 vCPUs (Intel Xeon), summing to 1.8 min.", "r²SCAN single point, 36 runs (spin-polarised): from 9 s (14 atoms, 256 k-points, light settings) to 88 s (28 atoms, 160 k-points, light settings) on 16 vCPUs, summing to 16 min.", "r²SCAN relaxation, 3 runs (14 atoms, 224 k-points, spin-polarised, 6 steps): 11 to 42 s each on 16 vCPUs, summing to 64 s.", "r²SCAN single point, 3 runs (14 atoms, 256 k-points, spin-polarised, light settings): 57 s to 2.8 min each on 16 vCPUs, summing to 6.0 min.", "r²SCAN single point with band energies (14 atoms, 500 k-points, bands at 188 k-points, spin-polarised): 24 s on 16 vCPUs (AMD EPYC).", "Together these used 6.5 vCPU-hours."]}}